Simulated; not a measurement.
{"formula": "NaOsO3", "space_group": "Pnma", "property": "relaxed structure and ground state", "method": {"name": "BEEF-vdW", "program": "VASP 6.6.1", "in_general": "The crystal is relaxed with density functional theory in VASP, a plane-wave PAW code, using BEEF-vdW, a nonlocal van der Waals functional that was trained on molecules, solids and surfaces, with spin. DFT starts from a learned potential's guess (PET-MAD or PET-OMat) where that lies near the starting structure, and from the starting structure too where the guess goes far. A few collinear magnetic orders are tried wherever a moment survives, and the relaxation keeps the starting symmetry unless such an order lowers it. All this is at 0 K, for perfectly ordered crystals, without zero-point energy, spin–orbit coupling or a Hubbard U. VASP gives the energies, forces and stresses, and our own optimiser moves the atoms and the cell, with the stress corrected for the finite cutoff."}, "values": {"volume_Å3_per_atom": 11.21, "density_g_per_cm3": 7.74, "formation_energy_eV_per_atom": -1.258, "band_gap_eV": 0.28, "least_direct_gap_eV": 0.37, "magnetic_order": "antiferromagnetic", "net_spin_moment_μB_per_formula_unit": 0.0, "largest_atomic_spin_moment_μB": 0.96}, "structure": {"cell": {"a": 5.442, "b": 7.655, "c": 5.383}, "sites": [["Na", "4c", 0.0376, 0.25, 0.4911], ["Os", "4a", 0, 0, 0], ["O", "4c", 0.4881, 0.25, 0.5828], ["O", "8d", 0.2084, 0.5419, 0.7068]], "relaxed_in": "BEEF-vdW", "starting_structure": "a calculated one from the Materials Project", "before_relaxation": {"space_group": "Pnma", "cell": {"a": 5.4, "b": 7.564, "c": 5.301}, "sites": [["Na", "4c", 0.0426, 0.25, 0.4888], ["Os", "4a", 0, 0, 0], ["O", "4c", 0.4769, 0.25, 0.5874], ["O", "8d", 0.2069, 0.5451, 0.7044]]}}, "notes_on_the_results": {"notes": ["Relaxed NaOsO₃: space group Pnma, 20 atoms in the primitive cell, 11.21 Å³ per atom, 7.74 g/cm³", "Neighbours: Na has 10 O (8 at 2.31 to 2.68 and 2 at 3.03 to 3.10 Å) [2 more O at 3.29 Å]. Os has 6 O (2 at 1.96 and 4 at 1.97 Å) [OsO₆ octahedron]. O1 has 2 Os at 1.97 Å (154° apart) and 4 Na (2 at 2.31 to 2.50 and 2 at 3.03 to 3.10 Å). O2 has 2 Os at 1.96 and 1.97 Å (153° apart) and 3 Na (1 at 2.34, 1 at 2.61 and 1 at 2.68 Å). The shortest Na–Os distance is 3.16 Å, Na–Na 3.76 Å and Os–Os 3.83 Å.", "Formation energy: −1.258 eV per atom, from bcc Na (space group Im-3m), hcp Os (space group P6_3/mmc) and O₂ molecules.", "Magnetism: antiferromagnetic, with no net moment. Spins are opposed in all of the Os–Os pairs at 3.83 Å and in none at 5.38 Å. The spins form alternating (110) layers, 2.2 Å apart. The pairs that O bridges at over 140° are Os–O–Os at 3.83 Å (153 to 154°), all opposed. The moments within atomic spheres, whose radii are about 0.4 of each atom's shortest bond and so grow with it, are Os ±0.96 μB.", "This is the lowest state found from 18 collinear starts. On the structure relaxed from parallel spins, rougher runs with fewer k-points give the states these energies in meV per Os, by the share of Os–Os pairs that are opposed: this order (all at 3.83 Å, none at 5.37 Å and none at 5.41 Å), −125; 5/6 at 3.83 Å, none at 5.37 Å and half at 5.41 Å, −70; 2/3 at 3.83 Å, none at 5.37 Å and all at 5.41 Å, −39; 2/3 at 3.83 Å, all at 5.37 Å and half at 5.41 Å (0.7 μB on Os), −37; parallel (0.5 μB on Os), 0. With each relaxed and with the full k-points, this state lies 125 meV per Os below parallel spins. The list leaves out further states, from −33 up. In the list, the states at −70, −39, −37 and 0 are metals.", "Band gap (BEEF-vdW): 0.28 eV, indirect, from a point near k = (0, 0.2, 0.24) to a point near k = (0.26, 0.02, 0.26). The least direct gap is 0.37 eV, at a point near k = (0.26, 0.05, 0.26). Here k is in the reciprocal axes of the conventional cell."]}, "run_times": {"this_calculation": ["VASP, BEEF-vdW single point, 23 runs: from 53 s (20 atoms, 24 k-points, spin-polarised, light settings) to 49 min (20 atoms, 72 k-points, spin-polarised, light settings) on 32 vCPUs, summing to 2.7 h.", "The learned potential PET-OMat, finite-difference Hessian to precondition DFT's relaxation, 5 runs: from 10 s (20 atoms) to 16 s (40 atoms) on 4 vCPUs (AMD EPYC), summing to 69 s.", "VASP, BEEF-vdW relaxation, 5 runs (spin-polarised): from 8.4 min (20 atoms, 96 k-points, 4 steps) to 77 min (40 atoms, 50 k-points, 6 steps) on 32 vCPUs (AMD EPYC), summing to 2.7 h.", "VASP, BEEF-vdW single point with band energies (20 atoms, 96 k-points, bands at 372 k-points, spin-polarised): 16 min on 32 vCPUs (AMD EPYC).", "Together these used 183 vCPU-hours."]}}